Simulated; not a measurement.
{"step": "Al(C2H5)(hfac)* → Al(C2H5)* + hfac*", "abbreviations": {"hfac": "hexafluoroacetylacetonate, C5HO2F6"}, "face": "θ-CuAl₂(101)", "about": "Part of a network of reactions for the thermal atomic layer deposition of CuAl2 on itself. The slab was cut from the crystal at rev-vdW-DF2's lattice (a = 6.044, c = 4.870 Å), and is 6.3 Å thick, with its lowest 42% of atoms held and Al and Cu outermost. In rev-vdW-DF2 its surface energy is 20% above that of the lowest face that was tried, (001), at chemical potentials midway between those of the film's equilibria with its two neighbouring solids. In rev-vdW-DF2's tests of this slab with Cl, CO and an adatom, a finer k-mesh than the energies' moved an energy of adsorption by up to 0.03 eV (2.5%), a wider cell (where the site was the same) by 0.01 eV (1.1%), and more held layers by 0.11 eV (10.4%), where the percentages are of those energies' mean size. By rev-vdW-DF2's static energies this ending would take up more Al even at the film's Al-poor limit, so a lone fragment here binds to a face that would probably be partly covered. The film is taken to be this form of the crystal, though it may grow in another, or be amorphous.", "method": "Plane-wave PAW DFT in our DFT code. rev-vdW-DF2 made the structures and vibrations, from starts that learned potentials proposed, and r²SCAN+rVV10, optB88-vdW and RPBE are single points on those structures. optB88-vdW is close kin to rev-vdW-DF2, so their agreement shows little, and RPBE has no dispersion, so it binds large fragments too weakly. A star marks what is adsorbed. Each fragment is alone in its cell on a clean face, where a film that grows is crowded and rough. Energies are electronic, with no zero-point energy unless they say so. The slab is Al64Cu32, with its lowest 40 atoms held, in a cell of 1.88 nm² by 25 Å, with a dipole correction. Its k-mesh is 2×2 shifted for structures and 2×2 shifted for energies, which are extrapolated from a Gaussian smearing of 0.2 eV. Each energy had a search for lower electronic states. rev-vdW-DF2's also tested for a magnet, and the other methods have spin only where it found one. Wavenumbers are with the slab held still, so by the reduced mass the stretch of a bond to one of its atoms is too low, by up to about half where that atom is much the lighter. Reactants and products are each at their lowest found, and apart, from runs that aren't among those timed here. Atoms count as bonded within 1.22 times the sum of their covalent radii plus 0.1 Å, and hollows of different stacking aren't told apart.", "search": "The learned potential PET-MAD began 32 scans, and refined the lowest, which it also tried at 24 other places. Another learned potential climbed from 32 copies of the lowest tops. DFT tried 2 of the lowest paths, and a lower one may exist. Moves between sites and conformers are taken to be faster than the step. One calculator jumped between all these structures, which is the likely cause of any warning on its trajectory's energy.", "known_errors": ["Against 15 barriers of small molecules on Ru, Rh, Ir and NiAl, derived from measurements (three are those of functionals that match molecular beams, one of them RPBE), the mean absolute error was 0.41 eV (46% of the mean size) in rev-vdW-DF2, 0.50 (55%) in r²SCAN+rVV10, 0.35 (39%) in optB88-vdW and 0.16 (18%) in RPBE. On average rev-vdW-DF2 put the 7 from the gas 0.56 eV (77%) too low, the 5 splittings on the surface 0.29 eV (31%) too low and the 3 recombinations 0.28 eV (22%) too high. In rev-vdW-DF2, 29 differences between them of over 0.2 eV (0.87 on average) were 58% off, and 86% had the right sign. So rev-vdW-DF2 missed our pass mark (0.2 eV and 25%, with differences under 50% off and 85% right in sign). RPBE met it. Trends between faces are barely tested. No measured case had a halogen, a precursor or a large ligand, or was on Mo or a silicide.", "In all 26 whole reactions that were checked against tabulated enthalpies (of metal halides, carbonyls and RuO₄), all four methods put the way from the gaseous precursor to the film too far uphill, by a mean 1.6 to 1.9 eV a molecule (47% to 57% of the mean size). Their spread doesn't show this error, and how it's shared among the steps is unknown.", "A random 162 steps were searched again on PET-MAD alone, about three times as hard and from another seed. In rev-vdW-DF2 its top was over 0.1 eV lower (about 14% of a typical barrier) in 24, and that much higher in 11. Only 10 of the lower ones were converged saddles that lead to the products, and those were at most 0.5 eV lower.", "As a test of the program alone, VASP made r²SCAN+rVV10 single points on the same structures for 1099 steps of smaller fragments without spin. Its barriers differed from our DFT code's by a mean 0.004 eV (0.6% of their mean size), and by at most 0.03."], "outcome": "The top is a saddle that was converged on DFT's forces, with a negative curvature along its mode. DFT relaxations from its two sides gave the structures before and after it. Those could stop at 0.05 eV/Å, so either may be a shelf and no true minimum.", "top_above_the_reactants_eV": {"rev-vdW-DF2": 1.36, "r²SCAN+rVV10": 1.39, "optB88-vdW": 1.44, "RPBE": 1.24, "range": "0.20 eV, 15% of their mean size (0.08 eV without RPBE)"}, "reaction_energy_eV": {"rev-vdW-DF2": 0.92, "r²SCAN+rVV10": 0.82, "optB88-vdW": 1.07, "RPBE": 1.15, "range": "0.33 eV, 33% of their mean size (0.25 eV without RPBE)", "signs": "agree"}, "rates": {"about": "By transition-state theory, at kT/h over the highest in free energy of the top and the two sides, with no tunnelling, diffusion or count of equivalent paths. Where two fragments meet, a constant is per site, and is to be multiplied by both coverages. The adsorbate's atoms vibrate harmonically on a rigid slab, with imaginary modes and those under 50 cm⁻¹ raised to that, which understates the entropy of what is loosely bound.", "°C": [200, 300, 400], "forward": {"rev-vdW-DF2_zero_point_change_to_the_top_eV": -0.05, "rev-vdW-DF2_prefactor_over_the_top_at_300_°C_per_s": "1.8e+13", "log10_rate_constant_per_s": {"rev-vdW-DF2": [-0.8, 1.7, 3.5], "r²SCAN+rVV10": [-1.0, 1.5, 3.3], "optB88-vdW": [-1.7, 1.0, 2.9], "RPBE": [0.5, 2.8, 4.4], "range": [2.2, 1.8, 1.5], "range_without_RPBE": [0.9, 0.7, 0.6]}}, "backward": {"rev-vdW-DF2_zero_point_change_to_the_top_eV": 0.0, "rev-vdW-DF2_prefactor_over_the_top_at_300_°C_per_s": "1.3e+13", "log10_rate_constant_per_s": {"rev-vdW-DF2": [8.5, 9.3, 9.9], "r²SCAN+rVV10": [7.1, 8.2, 8.9], "optB88-vdW": [9.0, 9.8, 10.3], "RPBE": [12.1, 12.3, 12.4], "range": [5.0, 4.1, 3.5], "range_without_RPBE": [1.9, 1.6, 1.4]}}}, "in_rev-vdW-DF2": {"apart": {"Al(C2H5)(hfac)*": "Al to 2 Al and 1 Cu; O to 1 Al (×2); C to 1 Al", "Al(C2H5)*": "Al to 5 Al and 1 Cu", "hfac*": "O to 1 Al; C to 1 Cu; C to 1 Al; O to 2 Al; F to 1 Al"}, "along_the_path": {"before": {"eV_against_the_top_on_the_structures_mesh": -1.23, "parting_Al1–O14_Å": 1.88, "bonded": "Al to 3 Al and 1 Cu; O to 1 Al (×2); C to 1 Cu"}, "top": {"eV_against_the_top_on_the_structures_mesh": 0.0, "parting_Al1–O14_Å": 3.08, "bonded": "Al to 2 Al and 2 Cu; O to 1 Al (×2); C to 1 Cu"}, "after": {"eV_against_the_top_on_the_structures_mesh": -0.17, "parting_Al1–O14_Å": 4.96, "bonded": "Al to 5 Al and 1 Cu; O to 1 Al (×2); C to 1 Cu"}}, "at_the_top": {"bonds_to_the_slab_Å": {"Al1–Cu(s)": [2.59, 3.0], "Al1–Al(s)": [2.61, 2.86], "O9–Al(s)": [1.75], "C10–Cu(s)": [2.09], "O14–Al(s)": [1.76]}, "own_bonds_Å": {"Al1–C2": 1.97, "C2–C5": 1.53, "O9–C10": 1.41, "C10–C11": 1.47, "C11–C13": 1.36, "C13–O14": 1.34, "C13–C15": 1.51, "C15–F16": 1.36, "C15–F17": 1.35, "C15–F18": 1.38, "C10–C19": 1.52, "C19–F20": 1.37, "C19–F21": 1.36, "C19–F22": 1.36}, "bader_charge_e": -1.55, "bader_charges_e": {"Al1": 1.19, "C2": -0.67, "C5": 0.04, "O9": -1.29, "C10": 0.38, "C11": -0.02, "C13": 0.57, "O14": -1.37, "C15": 1.7, "F16": -0.62, "F17": -0.64, "F18": -0.65, "C19": 1.68, "F20": -0.66, "F21": -0.62, "F22": -0.65}, "work_function_eV": {"clean": 4.58, "with_it": 4.94}, "d_band_centre_of_the_bonded_atoms_when_clean_eV": -3.3, "largest_move_of_a_slab_atom_Å": 0.82, "wavenumbers_cm-1": "29i 28 37 43 52 55 62 66 68 79 85 104 131 147 169 205 220 224 251 260 292 309 340 368 398 463 473 496 519 549 577 594 603 618 639 669 709 772 843 864 900 928 956 988 1012 1027 1058 1070 1102 1143 1155 1177 1210 1233 1342 1363 1382 1438 1448 1587 2925 2927 2969 2983 2994 3089", "structure_Å": "Al1 0.00 0.00 1.30; C2 0.47 0.00 3.22; H3 -0.45 0.23 3.78; H4 0.73 -1.05 3.42; C5 1.62 0.93 3.62; H6 2.54 0.68 3.08; H7 1.39 1.98 3.42; H8 1.84 0.84 4.70; O9 2.74 -2.11 1.57; C10 2.96 -3.49 1.74; C11 1.85 -4.27 2.33; H12 2.16 -5.14 2.91; C13 0.52 -4.05 2.25; O14 -0.10 -3.06 1.57; C15 -0.44 -4.87 3.09; F16 -0.85 -4.18 4.19; F17 0.09 -6.04 3.51; F18 -1.59 -5.17 2.39; C19 4.21 -3.66 2.60; F20 5.29 -3.02 2.05; F21 4.06 -3.13 3.84; F22 4.57 -4.96 2.77; Al(s) 0.62 -0.75 -1.12; Cu(s) -1.88 -0.81 -0.29; Cu(s) 2.40 0.80 -0.30; Al(s) -1.89 1.68 -0.03; Al(s) 3.23 -1.47 0.01; Cu(s) 3.17 -4.28 -0.18; Al(s) -0.86 -2.98 -0.01"}}, "notes": ["Whatever has over nine atoms other than H is in a wider cell than the rest. Each energy is taken against its own cell's clean slab."], "notes_on_the_results": {"doubts": ["hfac* moves an atom of the slab by 0.81 Å, so it doesn't simply lie on the face as that was cut.", "The top moves an atom of the slab by 0.82 Å, so it doesn't simply lie on the face as that was cut."]}, "run_times": ["a search for a fragment's poses with the learned potential PET-MAD (118 atoms): 1,591 s on 16 vCPUs (AMD EPYC).", "a search for a step's saddles with the learned potential PET-MAD (118 atoms): 1,688 s on 16 vCPUs (Intel Xeon).", "rev-vdW-DF2 search for a saddle and its ends in our DFT code, with the learned potential PET-MAD choosing the steps, 2 runs (118 atoms): 1,180 to 2,804 s each on 16 vCPUs (Intel Xeon).", "rev-vdW-DF2 relaxation of a slab in our DFT code (96 atoms): 142 s on 16 vCPUs (Intel Xeon).", "rev-vdW-DF2 single point on a slab in our DFT code, with a search for lower electronic states, 3 runs (96 to 118 atoms): 40 to 341 s each on 16 vCPUs (Intel Xeon).", "r²SCAN+rVV10 single point on a slab in our DFT code, with a search for lower electronic states, 2 runs (96 to 118 atoms): 127 to 136 s each on 16 vCPUs (AMD EPYC, Intel Xeon).", "optB88-vdW single point on a slab in our DFT code, with a search for lower electronic states, 2 runs (96 to 118 atoms): 31 to 63 s each on 16 vCPUs (AMD EPYC).", "RPBE single point on a slab in our DFT code, with a search for lower electronic states, 2 runs (96 to 118 atoms): 27 to 128 s each on 16 vCPUs (AMD EPYC, Intel Xeon).", "searches for saddles and their ends with a learned potential, and not DFT (118 atoms): 30 s on one shared H100.", "rev-vdW-DF2 force constants of an adsorbate by finite differences in our DFT code, 4 runs (118 atoms): 826 to 2,298 s each on 16 vCPUs (Intel Xeon)."]}